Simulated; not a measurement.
{"formula": "Cd4BeS5", "space_group": "I-4", "property": "point defect", "of": {"defect": "Li on Be's site"}, "method": {"name": "r²SCAN supercell at one k-point, searched from several starting structures in PBEsol, corrected for its size, and set against HSE06's band edges", "program": "VASP 6.6.1, with our DFT code for the band edges and the permittivity, and pydefect 0.10.1 for the correction", "known_error": "Twenty-four acceptors' levels were 0.26 eV from measured ones on average, and mostly too deep; formation energies were 0.5 eV off for Schottky and Frenkel pairs, nearly all in halides, and a like calculation of neutral oxygen vacancies was 0.8 eV off."}, "notes": ["Charges from +1 to −1 were calculated, in a supercell of 50 atoms whose images lie 10.6 Å apart. There, at one mean-value k-point, away from Γ, VASP relaxed nine defect structures with PBEsol, and then, with r²SCAN, the best at each charge that the defect held. A relaxation stops, often at its first step in the second functional, once it is predicted to gain under 4 meV more in the first or 8 meV in the second, and that gain is counted. One that runs out of steps may have up to 50 meV left. The size correction (after Kumagai and Oba) uses a static permittivity of 9.1.", "This Li has no valence electron left to give once the defect's charge is −1, so at +1 the further holes are on the host's atoms. Only the nearest neighbours are listed, so longer bonds may be left out. HSE06 often makes so wide a gap too narrow, by a few tenths of an eV or, in the widest, by over 2 eV, so levels may lie further from one edge or both than is given, and one just inside the true gap may be missed. The edges' error also passes into the formation energies of charged states, and of those with a shallow or localised carrier.", "The remaining notes are on the crystal's structure and ground state.", "The gap in r²SCAN is typically 20 to 30% too narrow, by our tests."], "caution": "Some of these results are doubtful; see the notes after them.", "values": {"host_band_gap_eV": 2.6, "stable_charges": [1, -1], "transition_levels": [{"charges": "+1/-1", "above_valence_band_eV": 0.36, "below_conduction_band_eV": 2.24}], "formation_energy_with_fermi_level_at_valence_band_top_eV": {"+1": 0.97, "-1": 1.68}, "formation_energy_with_fermi_level_in_mid_gap_eV": 0.39, "growth_for_these_energies": {"favours_the_defect": "most", "chemical_potentials_from_elements_at_0_K_eV": {"Li": -2.27, "Be": -2.44}, "in_equilibrium_with": ["the phases into which the crystal would decompose, in its place", "elemental S", "solid BeS from the Materials Project", "solid Li₂S from the Materials Project"]}}, "structure": {"cell": {"a": 8.922, "c": 5.691}, "sites": [["Cd", "8g", 0.1045, 0.2902, 0.4999], ["Be", "2a", 0, 0, 0], ["S", "2c", 0, 0.5, 0.25], ["S", "8g", 0.0837, 0.8217, 0.786]], "relaxed_in": "r²SCAN", "starting_structure": "a calculated one, made by putting other elements into a structure from the Materials Project or the Crystallography Open Database and relaxing it with the learned potential PET-OMat"}, "ground_state": {"method": "r²SCAN", "program": "our DFT code", "energy_above_hull_meV_per_atom": 25, "magnetic_order": "none"}, "notes_on_the_results": {"notes": ["Aligned by the mean electrostatic potential, HSE06's valence-band top lies 0.39 eV below r²SCAN's, and its conduction-band bottom 0.17 eV above r²SCAN's, whose gap is 2.04 eV with the supercell's settings. Unless it is said below, a deep level stays put while those edges move, so its depth changes by that edge's shift.", "The level (+1/−1) takes more than one electron at once (negative U), and there the charge 0 lies 0.15 eV higher with its hole self-trapped (and its self-interaction taken out).", "At a charge of −1, it has 4 S at 2.35 Å, where Be had 4 S at 2.14 Å. At a charge of +1, it has 4 S at 2.23 to 2.35 Å, where Be had 4 S at 2.14 Å, and lies 0.4 Å off the site, and 2 S atoms have moved 0.7 to 0.9 Å off their sites, and two S have formed a bond of 2.10 Å.", "These energies put the crystal 25 meV per atom above its competing phases of other formulas, which is within the functional's error, so it is taken as level with them, which narrows the chemical potentials' range or fixes them.", "The following capture's numbers are only for information, and aren't settled, since one of its two states is never stable. At a charge of 0 the defect can capture an electron from the conduction-band bottom, which frees 2.38 eV. The atoms then move, by 4.2 amu^½ Å in mass-weighted distance, and give 0.69 eV to phonons, so the emission peaks at 1.69 eV. Of that relaxation, 0.13 eV is the correction for the cell's size, mostly for the ions' polarisation beyond it. The motion and its forces are only those within the cell. By the forces that set off that motion, the phonons' mean energy is 30 meV, and so the Huang–Rhys factor is 23. That makes the band 0.34 eV wide at half its height in the cold, and 0.47 eV at 300 K. The two states' parabolas cross 1.0 eV up, which is the classical barrier to capture without light. Any error in HSE06's gap passes into these energies. This capture is at the level (0/−1), 0.21 eV above the valence-band top and 2.38 eV below the conduction-band bottom. That isn't among the levels above, since the state at a charge of 0 misses being stable by 0.15 eV where it comes nearest. In that state the hole traps itself. It is shared by two S, which close from 3.82 to 3.29 Å and hold 30% and 25% of its orbital.", "With the Fermi level at the valence-band top, the formation energy is 1.47 eV at a charge of 0. By these runs that charge is never stable.", "With the Fermi level less than 0.91 eV below the conduction-band bottom its energy is below zero, so it would form until it had pushed the Fermi level back."]}, "run_times": {"this_property": ["Our DFT code, r²SCAN single point (10 atoms, 45 k-points): 7 s on 4 vCPUs (Intel Xeon 6975P-C).", "Our DFT code, HSE06 single point (10 atoms, 45 k-points): 35 s on 16 vCPUs (AMD EPYC).", "Our DFT code, r²SCAN single point with band energies (10 atoms, 5×5×5 k-mesh, bands at 4 k-points): 13 s on 4 vCPUs (AMD EPYC).", "Our DFT code, r²SCAN DFPT Γ-point phonons, permittivity and Born charges with their ground state (10 atoms, 81 k-points, further k-points of its own for the field's response): 49 s on 16 vCPUs (AMD EPYC).", "pydefect, finite-size charge corrections, 11 runs: 2 to 3 s each on 4 vCPUs, summing to 26 s.", "Its runs, timed or not, include those on the perfect crystal, and any on an element, but not those behind its hull of competing phases."]}}